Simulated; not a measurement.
{"formula": "MgZn3Se4", "space_group": "I-42m", "property": "Seebeck coefficient against doping and temperature", "of": {"carriers": "electrons"}, "method": {"name": "Boltzmann equation at a constant relaxation time, on r²SCAN's bands with spin–orbit coupling", "program": "The DFT code and BoltzTraP2 26.3.1"}, "notes": ["BoltzTraP2 interpolated the bands from 108 k-points that symmetry leaves distinct, and misses further points near the edges by about 1 meV.", "Each mass is that of one parabolic band with as many electrons and the same conductivity or Seebeck coefficient.", "The values without an axis are for grains of all orientations side by side.", "While one sign of carrier conducts, the coefficient depends on how the relaxation time changes with energy, and not on its length. The second set of values has scattering in proportion to the density of states, which in doped crystals missed measurements by more, nearly always falling short, and sometimes had the wrong sign.", "The highest power factor is sought among the dopings of 10¹⁷ to 10²¹ per cm³ that give the coefficient the carriers' own sign, and leave the Fermi level within 0.5 eV of the gap.", "Doping only moves the Fermi level in the static crystal's bands, which is crude at 10²¹ per cm³. Phonon drag and polarons are left out, and whether the crystal can be so doped or so heated isn't calculated.", "The remaining notes are on the crystal's structure and ground state.", "The gap in r²SCAN is typically 20 to 30% too narrow, by our tests."], "caution": "Some of these results are doubtful; see the notes after them.", "values": {"net_doping_per_cm3": [1e+18, 1e+19, 1e+20, 1e+21], "seebeck_coefficient_microvolt_per_K": {"300 K": [-255, -94, -25, null], "600 K": [-345, -163, -50, null], "900 K": [-400, -211, -74, null]}, "seebeck_coefficient_with_scattering_by_density_of_states_microvolt_per_K": {"300 K": [-206, -60, -8, null], "600 K": [-291, -115, -17, null], "900 K": [-342, -156, -28, null]}, "seebeck_coefficient_by_axis_microvolt_per_K": {"a": {"300 K": [-255, -94, -25, null], "600 K": [-345, -163, -50, null], "900 K": [-400, -211, -74, null]}, "c": {"300 K": [-255, -94, -25, null], "600 K": [-345, -162, -50, null], "900 K": [-400, -211, -74, null]}}, "conductivity_over_relaxation_time_1e18_per_ohm_m_s": {"300 K": [0.18, 1.7, 12, null], "600 K": [0.17, 1.6, 12, null], "900 K": [0.15, 1.5, 12, null]}, "conductivity_over_relaxation_time_by_axis_1e18_per_ohm_m_s": {"a": {"300 K": [0.18, 1.7, 13, null], "600 K": [0.17, 1.6, 12, null], "900 K": [0.16, 1.5, 12, null]}, "c": {"300 K": [0.17, 1.6, 12, null], "600 K": [0.16, 1.6, 12, null], "900 K": [0.15, 1.5, 12, null]}}, "fermi_level_above_the_conduction_band_bottom_eV": {"300 K": [0.0, 0.1, 0.42, null], "600 K": [-0.07, 0.08, 0.41, null], "900 K": [-0.17, 0.04, 0.4, null]}, "conductivity_mass_in_electron_masses": {"300 K": [0.16, 0.17, 0.23, null], "600 K": [0.17, 0.18, 0.23, null], "900 K": [0.18, 0.19, 0.24, null]}, "seebeck_mass_in_electron_masses": {"300 K": [0.15, 0.16, 0.18, null], "600 K": [0.16, 0.16, 0.18, null], "900 K": [0.16, 0.16, 0.18, null]}, "highest_power_factor_over_relaxation_time_1e10_W_per_m_K2_s": {"300 K": 1.6, "600 K": 4.3, "900 K": 7.6}, "doping_at_that_power_factor_per_cm3": {"300 K": 5e+18, "600 K": 1e+19, "900 K": 3e+19}, "seebeck_coefficient_at_that_power_factor_microvolt_per_K": {"300 K": -133, "600 K": -137, "900 K": -136}, "gap_of_these_bands_eV": 2.06}, "structure": {"cell": {"a": 5.739, "c": 11.464}, "sites": [["Mg", "2a", 0, 0, 0], ["Zn", "2b", 0, 0, 0.5], ["Zn", "4d", 0, 0.5, 0.25], ["Se", "8i", 0.2422, 0.2422, 0.3718]], "relaxed_in": "r²SCAN", "starting_structure": "a calculated one from the Alexandria database"}, "ground_state": {"method": "r²SCAN", "program": "dft", "energy_above_hull_meV_per_atom": 11, "magnetic_order": "none"}, "notes_on_the_results": {"notes": ["The bands have a gap of 2.06 eV, against a gap of 2.18 eV without spin–orbit coupling.", "Within 0.3 eV of their bottom, the conduction bands have minima at Γ (one valley).", "A null Seebeck coefficient at one doping is where the Fermi level would lie over 0.5 eV beyond the gap, which wasn't calculated."], "on_the_method": {"known_error": "In our only tests with gaps over 1 eV in r²SCAN, on three oxides and TiCoSb, whose gaps reach 2.2 eV, it fell short of all 14 measured coefficients, typically by a third."}}, "run_times": {"this_property": ["r²SCAN+SOC single point with band energies, 3 runs (8 atoms, 75 k-points): from 15 s (bands at 27 k-points) to 24 s (bands at 70 k-points) on 16 vCPUs (AMD EPYC), summing to 54 s.", "r²SCAN+SOC single point with band energies (8 atoms, 75 k-points, bands at 12 k-points): 29 s on 4 vCPUs (AMD EPYC).", "BoltzTraP2, band interpolation and Boltzmann transport (8 atoms, 14 bands, 108 irreducible k-points): 12 s on 4 vCPUs (AMD EPYC).", "BoltzTraP2, band interpolation and search for valleys (8 atoms, 14 bands, 108 irreducible k-points): 8 s on 4 vCPUs (AMD EPYC).", "Together these used 18 vCPU-minutes."]}}